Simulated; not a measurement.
{"formula": "Hf4CuSi4", "space_group": "C2/m", "property": "plasma frequency and Fermi velocity", "method": {"name": "r²SCAN", "program": "The DFT code and BoltzTraP2 26.3.1", "known_error": "In our tests on 28 metals, its plasma frequencies missed the measured ones by 13% in the median and were mostly too high, most of all in the magnets Fe and FeSn, at 1.7 and 2.6 times the measured."}, "notes": ["BoltzTraP2 interpolated the bands from 1030 irreducible k-points. The sums over the Fermi surface are at 300 K, without spin–orbit coupling. The plasma frequency is Drude's, unscreened. All electrons are taken to have one mean free path λ, which isn't calculated. Correlations that make electrons heavier are left out."], "structure": {"cell": {"a": 9.682, "b": 3.735, "c": 8.621, "beta": 109.67}, "sites": [["Hf", "4i", 0.1083, 0, 0.3799], ["Hf", "4i", 0.2456, 0, 0.8422], ["Cu", "2a", 0, 0, 0], ["Si", "4i", 0.3859, 0, 0.3865], ["Si", "4i", 0.4627, 0, 0.1487]], "relaxed_in": "r²SCAN", "starting_structure": "a measured one from the Crystallography Open Database"}, "values": {"plasma_frequency_eV": 3.36, "rms_fermi_velocity_1e5_m_per_s": 4.75, "resistivity_times_mean_free_path_1e-16_ohm_m2": 21.7, "lowest_plasma_frequency_eV": 3.18, "highest_plasma_frequency_eV": 3.62, "resistivity_times_mean_free_path_along_best_axis_1e-16_ohm_m2": 18.7, "resistivity_times_mean_free_path_along_worst_axis_1e-16_ohm_m2": 24.6}, "ground_state": {"method": "r²SCAN", "program": "dft", "energy_above_hull_meV_per_atom": 0, "magnetic_order": "none"}, "notes_on_the_results": {"notes": ["The plasma frequency is 3.62 eV at 3° from a, 3.26 along b and 3.18 at 3° from the normal to the ab plane, with a root mean square of 3.36.", "The resistivity times λ is 18.7 × 10⁻¹⁶ Ω m² at 5° from a, 22.7 along b and 24.6 at 5° from the normal to the ab plane, with a harmonic mean of 21.7."]}, "run_times": {"this_property": ["r²SCAN single point with band energies, 5 runs (9 atoms, 384 k-points): from 10 s (bands at 320 k-points) to 56 s (bands at 1,030 k-points) on 16 vCPUs (AMD EPYC), summing to 1.8 min.", "BoltzTraP2, band interpolation and Boltzmann transport, 3 runs (9 atoms, 4 bands): from 3 s (162 irreducible k-points) to 5 s (1,030 irreducible k-points) on 4 vCPUs (Intel Xeon), summing to 11 s.", "Together these used 29 vCPU-minutes."]}}